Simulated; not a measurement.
{"formula": "Sr2YIn3", "space_group": "Cmmm", "property": "optical response and colour of a metal", "method": {"name": "r²SCAN", "program": "dft", "known_error": "In our tests on 21 metals, its reflectance near 633 nm missed the measured one by 4 percentage points in the median, but by 19 to 28 in copper, TiN and AuAl₂, and in an earlier test by 38 in VN."}, "notes": ["The spectrum is that of independent particles, without local fields or spin–orbit coupling. The free electrons' damping isn't calculated, but taken as 0.1 eV. The transitions between bands are smeared by 0.1 eV, and their lifetimes, which would smooth peaks and dips, are left out.", "A reflectance is a flat surface's at normal incidence, and the colour is that of its mirror reflection in daylight. They and ε are means over polarisations. The film is free-standing and has that mean ε, and the sunlight is AM1.5G. The sphere is far smaller than the wavelength, and a value for a range is a mean over photon energy.", "The lowest plasmon is taken as the first energy at which ε₁ rises through zero with an ε₂ under 2, or under 5 if that zero is sharp. The strongest peak of energy loss can lie far higher. Over 8 eV ε₁ often grazes zero, so the plasmon can be many eV wide, and another zero could have counted. Its energy hasn't been tested against measurement."], "values": {"unscreened_plasma_energy_of_free_electrons_eV": 3.65, "least_unscreened_plasma_energy_over_polarisations_eV": 3.43, "polarisation_of_plasmon_and_onset": "along b", "lowest_plasmon_eV": 10.97, "interband_onset_eV": null, "reflectance_percent": {"450 nm": 61, "550 nm": 63, "633 nm": 61, "650 nm": 60}, "permittivity_at_633_nm": {"ε1": -6.0, "ε2": 22}, "interband_ε2": {"0.5 eV": 56, "0.75 eV": 29, "1 eV": 20, "1.25 eV": 18, "1.5 eV": 19, "2 eV": 21, "3 eV": 7.9, "5 eV": 4.6}, "plasmonic_quality_−ε1/ε2_at_633_nm": 0.27, "colour_CIELAB": {"L*": 83, "a*": -2, "b*": 1, "C*": 2}, "sunlight_absorbed_by_an_opaque_piece_percent": 38, "daylight_through_a_10_nm_film_percent": 24, "width_of_hyperbolic_range_eV": 0.0, "absorption_of_a_small_sphere_in_water_um2_per_um3": {"400 to 700 nm": 20, "700 to 1350 nm": 6.7}, "mean_interband_ε2_from_800_to_2500_nm": 25}, "structure": {"cell": {"a": 5.598, "b": 16.813, "c": 7.864}, "sites": [["Sr", "2a", 0, 0, 0], ["Sr", "2d", 0, 0, 0.5], ["Sr", "4i", 0, 0.3368, 0], ["Y", "4j", 0, 0.3353, 0.5], ["In", "4l", 0, 0.5, 0.2711], ["In", "8n", 0, 0.1728, 0.2732]], "relaxed_in": "r²SCAN", "starting_structure": "a calculated one from the Alexandria database"}, "ground_state": {"method": "r²SCAN", "program": "dft", "energy_above_hull_meV_per_atom": 33, "magnetic_order": "none"}, "notes_on_the_results": {"notes": ["The free electrons' plasma energy is 3.65 eV (3.4 along a, 3.9 along b and 3.6 along c). The plasmon is given for light polarised along b, where the crystal conducts best. That polarisation's ε₁ first rises through zero at 1.27 eV, but with an ε₂ of 19 that is too damped to count as a plasmon. The lowest zero that is sharp, or has little loss, is the plasmon at 10.97 eV.", "Up to 8 eV, the mean ε₂ of the transitions between bands has a local peak of 24 at 1.8 eV. For light polarised along b, the ε₂ of the transitions between bands is already over 1 at 0.3 eV, the lowest energy that is looked at, so no onset is given. A clear window, in which it stays under 1 just above the plasmon, is looked for only where the plasmon lies under 5 eV.", "At 633 nm, depending on the polarisation, it reflects 63% along a, 61% along b and 58% along c, a contrast of 5 points.", "The absorption of a small sphere of it in water has no strong, clear peak between 0.5 and 5 eV, but rises to 99 μm² per μm³ by 5 eV. The sphere's plasmon needs ε₁ near −3.5 and a small ε₂.", "From 1.28 eV to 1.74 eV, ε₁ is negative for one polarisation and positive for another. But to count as hyperbolic it has to be larger in size than ε₂ in both, and no such range is 0.05 eV wide. Within that stretch it comes nearest at 1.49 eV, where ε is 3.1 + 20i along a, 3.0 + 20i along b and −2.7 + 18i along c."]}, "run_times": {"this_property": ["r²SCAN single point with independent-particle optics (12 atoms, 160 k-points, 80-point k-mesh for the optics, 202 bands, k·p interpolation between the k-points): 2.6 min on 4 vCPUs (AMD EPYC)."]}}